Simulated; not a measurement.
{"formula": "LaAlO3", "space_group": "Imma", "property": "quasiparticle band gap", "method": {"name": "G₀W₀ from r²SCAN, without phonons or spin–orbit coupling, but for the values that name the coupling", "program": "dft", "known_error": "In our tests on 25 oxides such as SnO₂, CaO and LaAlO₃, G₀W₀ from r²SCAN missed 12 measured band gaps by 0.4 eV on average, either way, and lay 0.3 above 13 edges of absorption."}, "notes": ["r²SCAN puts the empty f levels of La among the d levels and mixes the two, which GW on fixed orbitals can't undo. Where those states form the conduction bottom, the gap can come out too wide. In our tests on eleven such crystals, a start from HSE06 gave from 0.7 eV less to 0.5 more than one from r²SCAN, and 0.2 less in the median, where in other wide gaps it gives 0.2 to 0.5 more.", "For the gap with spin–orbit coupling, each band edge is moved as the coupling moves it in r²SCAN.", "Excitons absorb light below this gap: by some tens of meV in a covalent semiconductor, by up to several tenths of an eV in an oxide, and by 1 to 4 eV where molecular ions or separate groups, such as NO₂⁻ or VO₄³⁻, hold them.", "The DFT code gives the quasiparticle levels, and our own scripts extrapolate them in plane waves and k-points and interpolate them onto a denser mesh of k-points.", "Coordinates of k are in the reciprocal axes of the conventional cell."], "caution": "Some of these results are doubtful; see the notes after them.", "structure": {"cell": {"a": 5.36, "b": 7.572, "c": 5.374}, "sites": [["La", "4e", 0, 0.25, 0.4993], ["Al", "4a", 0, 0, 0], ["O", "4e", 0, 0.25, 0.9641], ["O", "8g", 0.25, 0.0183, 0.25]], "relaxed_in": "r²SCAN", "starting_structure": "a calculated one from the Open Quantum Materials Database"}, "values": {"band_gap_eV": 5.75, "gap_type": "direct, or nearly so", "valence_top_at": "Γ", "conduction_bottom_at": "Γ", "least_direct_gap_eV": 5.75, "numerical_error_eV": 0.08, "quasiparticle_weight_at_valence_top": 0.78, "quasiparticle_weight_at_conduction_bottom": 0.84, "gap_between_the_same_states_in_r²SCAN_eV": 4.32, "gap_between_the_same_states_with_bare_exchange_eV": 13.8, "band_gap_with_spin_orbit_eV": 5.72, "least_direct_gap_with_spin_orbit_eV": 5.72}, "measured": ["The measured band gap is 5.6 eV, an indirect gap, at room temperature, from Tauc plots, on a single crystal, for the crystal whose published structure has space group R-3c (Nepomniashchaia et al., Optical Materials Express, 2022).", "A measured gap includes the effects of vibrations and of spin–orbit coupling, which usually narrow it, and an optical one is lower again by the exciton's binding. Where the gap is indirect, a value that isn't said to be direct or indirect may be the lowest direct gap.", "Measured on LaAlO3 (R-3c): band gap 5.6 eV (single crystal, optical measurement).", "Measured on LaAlO3 (amorphous): band gap 5.6 eV."], "ground_state": {"method": "r²SCAN", "program": "dft", "energy_above_hull_meV_per_atom": 0, "band_gap_eV": 4.23, "magnetic_order": "none"}, "notes_on_the_results": {"notes": ["Other k-points, in another valley or along a flat band, lie so near an edge in energy that whether the gap is direct is too close to tell. Taken at face value, the valence band is 0.01 eV lower at the zone-boundary point k = (0.5, 0, 0.5) than at Γ.", "In r²SCAN the valence-band top is at the zone-boundary point k = (0.5, 0, 0.5), where G₀W₀'s band is too near its own top to tell which is higher.", "In r²SCAN, G₀W₀'s two edge states lie 0.08 eV farther apart than r²SCAN's own band edges.", "On 64 k-points, with the screening and the empty bands cut off at 100 eV, G₀W₀'s gap is an unconverged 5.24 eV. Extrapolating the mesh, from 27 and 64 points, changes that by 0.00 eV. Extrapolating the basis, by runs with harder PAW files and cutoffs of up to 400 eV on a coarser mesh, and by a remainder that is fitted to higher cutoffs in small cells, changes it by +0.51 eV. The numerical error is about ±0.08 eV, mostly from the basis.", "Spin–orbit coupling changes r²SCAN's gap by under 0.02 eV.", "The remaining notes are on the crystal's structure and ground state.", "The crystal's relaxation began in space group Pnma with 20 atoms in the primitive cell, and ended within 0.03 Å of the higher symmetry of space group Imma."]}, "run_times": {"this_property": ["G₀W₀@r²SCAN quasiparticle energies with their ground state, 5 runs (10 atoms): from 8 s (4 k-points, 280 bands, 100 eV screening cutoff) to 66 s (4×4×4 k-mesh, 280 bands, 100 eV screening cutoff) on 4 vCPUs (Intel Xeon), summing to 2.7 min.", "G₀W₀@r²SCAN quasiparticle energies with their ground state (10 atoms, 4 k-points, 2,021 bands, 400 eV screening cutoff): 54 s on 16 vCPUs (Intel Xeon).", "r²SCAN single point with band energies (10 atoms, 72 k-points, bands at 7 k-points): 6 s on 4 vCPUs (Intel Xeon).", "r²SCAN+SOC single point with band energies (10 atoms, 72 k-points, with a search for the band edges over many further k-points): 4 s on 16 vCPUs (AMD EPYC).", "Together these used 27 vCPU-minutes."]}}